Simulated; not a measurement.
{"formula": "Mg2HfO4", "space_group": "C2/m", "property": "elastic stiffness", "method": {"name": "r²SCAN, from the stresses under strains of about 1% with the atoms relaxed, at 0 K", "program": "dft", "known_error": "In our tests of r²SCAN on semiconductors and insulators without moments, the bulk modulus was typically 6% from the measured one (167 crystals), and the shear modulus 4%, mostly too high (57)."}, "notes": ["The constants are the independent ones, in Voigt's notation, with x along a and y in the plane of a and b.", "The first three moduli are a polycrystal's, as Hill's means of Reuss's and Voigt's bounds, and they give the sound speeds and the Debye temperature. The hydrostatic bulk modulus is a single crystal's, in the limit of zero pressure. The minimum conductivity is Cahill's estimate of what vibrations alone would carry in the same solid fully disordered, at high temperature, and isn't the crystal's.", "An elastically stable crystal can still have unstable vibrations.", "The values leave out spin–orbit coupling.", "The remaining notes are on the crystal's structure and ground state.", "The gap in r²SCAN is typically 20 to 30% too narrow, by our tests."], "structure": {"cell": {"a": 10.979, "b": 3.302, "c": 5.133, "beta": 106.39}, "sites": [["Mg", "4i", 0.3538, 0, 0.4777], ["Hf", "2a", 0, 0, 0], ["O", "4i", 0.1628, 0, 0.3217], ["O", "4i", 0.4478, 0, 0.2057]], "relaxed_in": "r²SCAN", "starting_structure": "a calculated one from the Alexandria database"}, "values": {"bulk_modulus_GPa": 143, "shear_modulus_GPa": 64.9, "young_modulus_GPa": 169, "poisson_ratio": 0.3, "elastically_stable": true, "elastic_constants_GPa": {"C11": 191, "C12": 83.9, "C13": 113, "C22": 273, "C23": 97.0, "C33": 260, "C44": 76.4, "C55": 88.1, "C66": 53.2, "C15": 11.4, "C25": 1.5, "C35": 18.3, "C46": 34.6}, "density_g_per_cm3": 5.42, "hydrostatic_bulk_modulus_GPa": 141, "bulk_modulus_bounds_GPa": [141, 146], "shear_modulus_bounds_GPa": [57.6, 72.2], "universal_anisotropy_index": 1.3, "bulk_over_shear_modulus": 2.21, "young_moduli_along_x_y_z_GPa": [134, 224, 181], "linear_compressibilities_along_x_y_z_per_TPa": [3.41, 2.03, 1.67], "longitudinal_sound_speed_km_per_s": 6.51, "transverse_sound_speed_km_per_s": 3.46, "mean_sound_speed_km_per_s": 3.87, "debye_temperature_K": 493, "minimum_lattice_thermal_conductivity_W_per_m_K": 1.4}, "ground_state": {"method": "r²SCAN", "program": "dft", "energy_above_hull_meV_per_atom": 90, "magnetic_order": "none"}, "run_times": {"this_property": ["r²SCAN relaxation in a fixed cell for the elastic constants, 5 runs (7 atoms, 225 k-points): from 10 s (1 step) to 26 s (5 steps) on 4 vCPUs (AMD EPYC), summing to 1.7 min.", "r²SCAN relaxation in a fixed cell for the elastic constants, 4 runs (7 atoms, 225 k-points, 4 steps): 9 to 13 s each on 16 vCPUs (AMD EPYC), summing to 41 s.", "Together these used 18 vCPU-minutes."]}}